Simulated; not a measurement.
{"formula": "YNiZnSi2", "space_group": "I-4m2", "property": "optical response and colour of a metal", "method": {"name": "r²SCAN", "program": "dft", "known_error": "In our tests on 21 metals, its reflectance near 633 nm missed the measured one by 4 percentage points in the median, but by 19 to 28 in copper, TiN and AuAl₂, and in an earlier test by 38 in VN."}, "notes": ["The spectrum is that of independent particles, without local fields or spin–orbit coupling. The free electrons' damping isn't calculated, but taken as 0.1 eV. The transitions between bands are smeared by 0.1 eV, and their lifetimes, which would smooth peaks and dips, are left out.", "A reflectance is a flat surface's at normal incidence, and the colour is that of its mirror reflection in daylight. They and ε are means over polarisations. The film is free-standing and has that mean ε, and the sunlight is AM1.5G. The sphere is far smaller than the wavelength, and a value for a range is a mean over photon energy. The dip is the lowest clear local minimum from 390 to 750 nm, and its place is only rough.", "The lowest plasmon is taken as the first energy at which ε₁ rises through zero with an ε₂ under 2, or under 5 if that zero is sharp. The strongest peak of energy loss can lie far higher. Over 8 eV ε₁ often grazes zero, so the plasmon can be many eV wide, and another zero could have counted. Its energy hasn't been tested against measurement."], "structure": {"cell": {"a": 3.945, "c": 10.059}, "sites": [["Y", "2a", 0, 0, 0], ["Ni", "2c", 0, 0.5, 0.25], ["Zn", "2d", 0, 0.5, 0.75], ["Si", "4e", 0, 0, 0.3827]], "relaxed_in": "r²SCAN", "starting_structure": "a calculated one from the Alexandria database"}, "values": {"unscreened_plasma_energy_of_free_electrons_eV": 4.26, "least_unscreened_plasma_energy_over_polarisations_eV": 3.82, "polarisation_of_plasmon_and_onset": "across c", "lowest_plasmon_eV": 16.62, "interband_onset_eV": 0.45, "reflectance_percent": {"450 nm": 47, "550 nm": 43, "633 nm": 51, "650 nm": 53}, "permittivity_at_633_nm": {"ε1": -0.53, "ε2": 16}, "dip_in_reflectance": {"wavelength_nm": 550, "reflectance_percent": 43}, "interband_ε2": {"0.5 eV": 3.7, "0.75 eV": 45, "1 eV": 27, "1.25 eV": 19, "1.5 eV": 25, "2 eV": 15, "3 eV": 16, "5 eV": 9.9}, "plasmonic_quality_−ε1/ε2_at_633_nm": 0.03, "colour_CIELAB": {"L*": 73, "a*": 5, "b*": -2, "C*": 5}, "sunlight_absorbed_by_an_opaque_piece_percent": 47, "daylight_through_a_10_nm_film_percent": 30, "width_of_hyperbolic_range_eV": 0.02, "absorption_of_a_small_sphere_in_water_um2_per_um3": {"400 to 700 nm": 14, "700 to 1350 nm": 5.2}, "mean_interband_ε2_from_800_to_2500_nm": 26}, "ground_state": {"method": "r²SCAN", "program": "dft", "energy_above_hull_meV_per_atom": 26, "magnetic_order": "none"}, "notes_on_the_results": {"notes": ["The free electrons' plasma energy is 4.26 eV (4.5 across c and 3.8 along c). The plasmon is given for light polarised across c, where the crystal conducts best. That polarisation's ε₁ first rises through zero at 0.64 eV, but with an ε₂ of 20 that is too damped to count as a plasmon. The lowest zero that is sharp, or has little loss, is the plasmon at 16.62 eV.", "Up to 8 eV, the mean ε₂ of the transitions between bands has local peaks of 47 at 0.8 eV, 28 at 1.6 eV and 12 at 5.5 eV. For light polarised across c, the ε₂ of the transitions between bands first reaches 1 at 0.45 eV. A clear window, in which it stays under 1 just above the plasmon, is looked for only where the plasmon lies under 5 eV.", "Between 0.5 and 5 eV, a small sphere of it in water absorbs with its most prominent peak at 2.12 eV, where its cross-section for each volume is 14 μm² per μm³ and ε is 1.8 + 14i for the polarisation that absorbs most. By 5 eV that cross-section has risen further, to 49. The sphere's plasmon needs ε₁ near −3.5 and a small ε₂.", "From 3.26 eV to 3.71 eV, ε₁ is negative for one polarisation and positive for another, and that is the widest of several such stretches. But to count as hyperbolic it has to be larger in size than ε₂ in both, and no such range is 0.05 eV wide. Within that stretch it comes nearest at 3.60 eV, where ε is −0.58 + 12i across c and 1.7 + 12i along c."]}, "run_times": {"this_property": ["r²SCAN single point with independent-particle optics (5 atoms, 864 k-points, 60 bands, k·p interpolation between the k-points): 39 s on 4 vCPUs (AMD EPYC)."]}}